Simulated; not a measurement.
{"formula": "NiZnSb", "space_group": "F-43m", "property": "shifts of the vibrations at Γ with pressure", "method": {"name": "harmonic modes at Γ, from force constants by perturbation theory in r²SCAN, in cells with 2% less and more volume, with the shape and atoms relaxed", "program": "The DFT code, with our own scripts for the modes and their slopes", "known_error": "In our only test on a metal, Sb, the slope was nearly twice the measured one, while in 14 insulators without moments, half of 62 measured slopes, all under 10 cm⁻¹ per GPa, were met within 0.4."}, "notes": ["A Grüneisen parameter is −d ln ν/d ln V, and a slope is that times the frequency over the bulk modulus, both at zero pressure and 0 K.", "In our tests, two codes' Grüneisen parameters differed by up to 0.15 for lines above 170 cm⁻¹, and mostly by up to 0.4 for those from 90 to 150, and none under 90 was compared. For a line near 90 cm⁻¹ that pressure softens fast, they were −5.9 and −4.4.", "In our tests on 20 non-magnetic metals in r²SCAN, 1.5 times the k-points along each axis changed the highest line's Grüneisen parameter by 3% or less in 18, and by 10 and 14% in the other two.", "The k-points can move a metal's low modes far: in our tests a denser mesh raised one by half in one metal, and made a large imaginary one real in another.", "The values leave out spin–orbit coupling."], "caution": "Some of these results are doubtful; see the notes after them.", "structure": {"cell": {"a": 5.882}, "sites": [["Ni", "4a", 0, 0, 0], ["Zn", "4c", 0.25, 0.25, 0.25], ["Sb", "4d", 0.75, 0.75, 0.75]], "relaxed_in": "r²SCAN", "starting_structure": "a calculated one from the Materials Project"}, "values": {"highest_mode_slope_cm-1_per_GPa": 4.2, "highest_mode_gruneisen_parameter": 2.21, "least_gruneisen_parameter_of_modes_from_50_cm-1": 2.21, "modes": [{"frequency_cm-1": 139, "symmetry": "T2", "allowed_in": "Raman and infrared", "gruneisen_parameter": 2.6, "slope_cm-1_per_GPa": 3.2, "kinetic_energy_and_motion": "Zn 70%, Sb 29%"}, {"frequency_cm-1": 210, "symmetry": "T2", "allowed_in": "Raman and infrared", "gruneisen_parameter": 2.21, "slope_cm-1_per_GPa": 4.2, "kinetic_energy_and_motion": "Ni 75%, Sb 22%; stretches Ni–Sb"}], "bulk_modulus_GPa": 111}, "ground_state": {"method": "r²SCAN", "program": "dft", "energy_above_hull_meV_per_atom": 0, "magnetic_order": "none"}, "notes_on_the_results": {"notes": ["If it's really a metal, free electrons largely hide the infrared lines.", "A separate calculation of its harmonic spectrum, by frozen waves, found no imaginary mode at its own wavevectors."]}, "run_times": {"this_property": ["r²SCAN relaxation in a fixed cell, 3 runs (3 atoms, 16×16×16 k-mesh, 1 step): 12 to 13 s each on 4 vCPUs (AMD EPYC), summing to 38 s.", "r²SCAN DFPT Γ-point phonons with their ground state, 3 runs (3 atoms, 16×16×16 k-mesh): 1.7 min each on 16 vCPUs (AMD EPYC), summing to 5.0 min.", "Together these used 83 vCPU-minutes."]}}